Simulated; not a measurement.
{"material": "amorphous Zn₇₃Sn₂₂In₅ oxide", "nominal_atomic_percent": {"In": 2.23, "O": 55.46, "Sn": 9.8, "Zn": 32.52}, "how_its_cells_were_made": "The learned potential PET-MAD-S 1.6 cooled 6 melts of about 101 atoms (starting temperature 3300 to 3500 K) at 75 to 230 K/ps, with its pressure corrected to DFT's, to 45% of their starting temperature, and then to 300 K in a few ps. VASP, in r²SCAN+rVV10 without spin, then relaxed each glass's atoms and volume at 0 K. Springs kept the hot anions from pairing. So fast a quench leaves more disorder than a real glass has, and the composition may really crystallise or unmix.", "cell": "Number 2 of 6. One cell's values scatter about the glass's.", "atoms_in_the_cell": {"In": 2, "O": 56, "Sn": 10, "Zn": 33}, "structure": {"method": "A learned potential's quench, last relaxed in r²SCAN+rVV10 by our DFT code.", "cubic_cell_side_angstrom": 10.74, "positions_angstrom": {"In": [[2.74, 2.73, 10.73], [10.58, 0.27, 0.69]], "O": [[0.99, 3.8, 2.89], [2.14, 6.34, 2.35], [10.4, 6.46, 0.86], [7.05, 3.86, 8.19], [9.47, 6.29, 3.98], [3.79, 9.69, 9.5], [8.67, 3.71, 5.1], [2.82, 8.42, 7.13], [6.62, 9.1, 9.92], [2.18, 9.56, 4.03], [5.57, 9.65, 6.8], [5.79, 7.02, 8.25], [5.03, 6.57, 0.66], [0.22, 7.91, 8.66], [6.95, 8.0, 4.7], [1.49, 4.4, 10.37], [5.25, 2.67, 6.43], [5.22, 10.61, 4.43], [0.5, 5.0, 7.63], [9.27, 3.9, 2.0], [7.27, 9.2, 1.88], [10.1, 1.82, 7.84], [3.75, 3.79, 1.52], [3.26, 2.61, 3.9], [0.41, 7.98, 5.63], [7.59, 6.57, 1.98], [2.57, 6.99, 9.73], [8.78, 9.73, 4.33], [8.69, 1.14, 1.2], [3.03, 0.55, 6.17], [4.12, 9.06, 1.94], [10.7, 10.7, 5.92], [8.69, 6.44, 7.19], [1.0, 10.45, 8.42], [7.38, 1.15, 9.29], [3.19, 1.03, 1.4], [0.63, 2.41, 5.43], [3.93, 7.74, 4.75], [2.04, 2.76, 7.83], [1.36, 9.47, 0.44], [6.38, 5.25, 5.63], [8.43, 9.36, 7.4], [6.97, 4.06, 0.7], [7.72, 1.05, 6.16], [3.98, 4.88, 8.35], [0.65, 0.41, 2.74], [4.68, 5.58, 3.24], [0.71, 1.99, 10.7], [2.26, 5.27, 5.11], [6.25, 2.66, 3.25], [4.33, 2.1, 9.63], [9.3, 9.86, 10.22], [10.31, 8.54, 2.66], [5.84, 0.68, 1.13], [9.28, 4.05, 9.94], [8.21, 6.74, 10.0]], "Sn": [[2.89, 4.57, 3.29], [2.42, 10.05, 2.06], [2.06, 8.86, 9.07], [1.25, 1.11, 7.01], [8.34, 8.01, 3.2], [7.47, 10.58, 0.24], [3.84, 9.51, 5.66], [7.27, 9.86, 5.72], [0.13, 9.62, 4.28], [8.63, 5.36, 0.73]], "Zn": [[7.62, 7.77, 8.33], [4.39, 1.6, 5.12], [5.21, 8.9, 8.53], [5.46, 4.86, 1.55], [6.61, 7.66, 0.52], [2.27, 7.13, 5.64], [3.98, 7.22, 2.3], [1.39, 1.97, 3.68], [8.95, 0.32, 8.41], [0.14, 3.24, 9.01], [4.45, 0.37, 10.52], [2.12, 5.35, 8.62], [4.5, 6.36, 9.6], [7.4, 2.98, 9.93], [5.65, 10.08, 2.63], [8.27, 5.71, 5.46], [6.7, 1.99, 7.52], [0.18, 3.5, 1.06], [5.47, 6.65, 4.75], [9.85, 7.93, 10.28], [1.59, 6.18, 0.46], [9.38, 2.12, 5.97], [0.29, 6.74, 2.82], [10.44, 9.23, 7.24], [4.02, 2.93, 7.92], [8.58, 5.05, 8.44], [5.74, 5.18, 7.46], [10.6, 6.69, 7.04], [9.96, 4.28, 3.78], [7.74, 2.58, 2.08], [6.6, 3.44, 4.94], [4.64, 2.11, 2.33], [1.42, 3.99, 6.23]]}}, "density": {"method": "The volume that VASP's r²SCAN+rVV10 gave after the learned potential's quench.", "known_error": "It was 4% from the measured density (root mean square) in 45 oxide glasses and dense films.", "g_per_cm3": 5.99}, "thermal_conductivity": {"method": "Calculated by the harmonic theory of Allen and Feldman, in r²SCAN+rVV10 without spin, by our plane-wave PAW DFT code. That relaxed the cell's atoms again at its volume, to 0.003 eV/Å, and found its force constants by perturbation theory, at 500 eV and Γ. They were interpolated to 4×4×4 wavevectors, with the long-ranged forces of the Born charges. A mode's diffusivity sums its couplings to the others by the heat flux, and we gave that sum's delta function a Gaussian's standard deviation of 0.94 meV, which is four spacings of the lower half of the modes. The modes have Bose–Einstein statistics, and the structure is frozen at every temperature. Anharmonicity, the long free paths of sound waves, any electrons' heat and a film's interfaces are left out.", "known_error": "It usually reads low, and it failed its check on films. For about 55 bulk oxide glasses at room temperature, it gave a median 0.8 of the measured value, and 0.65 to 1.1 for eight in ten. About a quarter of those were measured as diffusivities, which we multiplied by our own heat capacities. For 19 oxide and nitride films the median was 0.8 too, but that range was 0.5 to 1.6, and it predicted the changes between one laboratory's films no better than assuming none. In–Zn and In–Ga–Zn oxides read 0.45 to 0.75, and no oxide of Hf or Zr could be checked. Other temperatures are nearly unchecked, and the cold values can be much lower still, as Si₃N₄'s was at 100 K.", "at_300_k_w_per_m_k": 0.801, "along_x_y_and_z_at_300_k_w_per_m_k": [0.808, 0.864, 0.731], "by_temperature_w_per_m_k": {"100 K": 0.461, "150 K": 0.6, "200 K": 0.693, "250 K": 0.757, "300 K": 0.801, "400 K": 0.853, "500 K": 0.882, "600 K": 0.898}}, "dielectric_response": {"method": "Perturbation theory in r²SCAN+rVV10 by our DFT code, on a shifted 2×2×2 mesh, with the ions' part from the harmonic modes at Γ. One soft mode can dominate that part in a cell.", "known_error": "These weren't themselves checked against measurements. In 356 oxide cells both constants were a median 2% above those of a method in VASP, whose static constant erred by about 25% against measured oxides. That one was 1.6 to 1.8 times too high for five of nine films with much La or Zr, and only 0.4 to 0.6 of the four highest measured constants, those of Nb₂O₅, SrTa₂O₆, LaLuO₃ and a bismuth borate.", "electronic_dielectric_constant": 4.29, "static_dielectric_constant": 15.6, "mean_born_charges_e": {"In": 3.19, "O": -2.08, "Sn": 3.97, "Zn": 2.14}}, "notes_on_the_results": {"remarks": ["3 of the 6 melts showed Bragg peaks at first, and ended amorphous only when cooled again, faster."]}, "run_times": ["r²SCAN+rVV10 relaxation, perturbation theory with a field and Allen–Feldman sums in our DFT code (101 atoms): 645 s on 16 vCPUs (AMD EPYC)."]}